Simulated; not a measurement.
{"series": "adsorption of a growth species, as the face changes (reaction: GaCH₃(g) → GaCH₃*; crystal: GaN; cover: none)", "what_changes": "the face", "about": "These values are gathered from the members' own records, and the series may have further members that aren't given here. A pair of members is compared in the methods that have both. The methods disagree on it if two put it in opposite orders, each by more than any stated margin, and it's otherwise too close to tell if one is within that margin. Signs are counted likewise. A percentage is null where the mean size is within the margin. Agreement between methods doesn't show that they're right.", "quantities": [{"quantity": "the adsorption energy, in eV", "methods_and_checks": ["Plane-wave PAW DFT on slabs in the DFT code, with no zero-point terms. A learned potential proposed the structures, r²SCAN+rVV10 converged them, and any other method is a single point on those. This sort of step hasn't been checked against measurements. Where 17 of our saddles' energies from the gas were set against experiments, mostly for small molecules on silicon and metals, r²SCAN+rVV10 was off by 0.38 eV on average (70% of their mean size), and too low in 16. On the same structures the error was 0.30 eV (55%) in rev-vdW-DF2, 0.28 eV (51%) in RPBE. RPBE has no dispersion term, so can put a state that dispersion binds, as it does a large adsorbed molecule, far too high. The methods' agreement is therefore also counted without it."], "members": [{"member": "(000-1)-2×2 with metal adatoms", "note": "Its own record lists a doubt. It opens a bond of the surface's as it binds.", "r²SCAN+rVV10": -3.6, "HSE06-D3(BJ)": -3.85, "rev-vdW-DF2": -3.35, "RPBE": -2.82}, {"member": "(0001)-2×2 with metal adatoms", "r²SCAN+rVV10": -2.83, "HSE06-D3(BJ)": -2.85, "rev-vdW-DF2": -2.39, "RPBE": -1.88}, {"member": "(10-10)", "r²SCAN+rVV10": -2.62, "HSE06-D3(BJ)": -2.63, "rev-vdW-DF2": -2.27, "RPBE": -1.78, "ωB97M-V": -2.41}, {"member": "(11-20)", "r²SCAN+rVV10": -2.41, "HSE06-D3(BJ)": -2.38, "rev-vdW-DF2": -2.04, "RPBE": -1.32, "ωB97M-V": -2.19}], "agreement": {"margin": 0.03, "all methods but RPBE": {"on_each_member's_sign": {"agree": 4, "disagree": 0}, "on_each_pair's_order": {"agree": 6, "disagree": 0}}, "all methods": {"on_each_member's_sign": {"agree": 4, "disagree": 0}, "on_each_pair's_order": {"agree": 6, "disagree": 0}}, "HSE06-D3(BJ) against r²SCAN+rVV10": {"on_each_member's_sign": {"agree": 4, "disagree": 0}, "on_each_pair's_order": {"agree": 6, "disagree": 0}, "mean_difference": -0.0625, "mean_absolute_difference_as_percent_of_the_mean_size": 2.7, "mean_absolute_difference_in_changes_between_members_as_percent_of_their_mean_size": 22.5}, "rev-vdW-DF2 against r²SCAN+rVV10": {"on_each_member's_sign": {"agree": 4, "disagree": 0}, "on_each_pair's_order": {"agree": 6, "disagree": 0}, "mean_difference": 0.353, "mean_absolute_difference_as_percent_of_the_mean_size": 12.3, "mean_absolute_difference_in_changes_between_members_as_percent_of_their_mean_size": 15.6}, "ωB97M-V against r²SCAN+rVV10": {"on_each_member's_sign": {"agree": 2, "disagree": 0}, "on_each_pair's_order": {"agree": 1, "disagree": 0}, "mean_difference": 0.215, "mean_absolute_difference_as_percent_of_the_mean_size": 8.5, "mean_absolute_difference_in_changes_between_members_as_percent_of_their_mean_size": 4.8}, "RPBE against r²SCAN+rVV10": {"on_each_member's_sign": {"agree": 4, "disagree": 0}, "on_each_pair's_order": {"agree": 6, "disagree": 0}, "mean_difference": 0.915, "mean_absolute_difference_as_percent_of_the_mean_size": 31.9, "mean_absolute_difference_in_changes_between_members_as_percent_of_their_mean_size": 27.5}}}]}